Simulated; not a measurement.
{"formula": "Ag2Zr(SeO3)2F2", "space_group": "Cmce", "property": "point defect", "of": {"defect": "Zr on Ag's site", "site": ["Ag", "8d", 0.2204, 0, 0]}, "method": {"name": "DD-RSH-CAM supercell at one k-point, with the atoms held where r²SCAN left them after a search in PBEsol, and corrected for its size", "program": "VASP 6.6.1, with our DFT code for the band gap and the permittivities, and pydefect 0.10.1 for the correction"}, "notes": ["Where Zr has a partly filled d or f shell, its levels are less sure, since its structures and spins come from semilocal functionals, and a hybrid too can misplace such a shell.", "Each charge's spin was chosen at a k-point that splits degenerate levels, and in PBEsol unless another came close there, so a higher one may be the true one. Only the nearest neighbours are listed, so longer bonds may be left out.", "The remaining notes are on the crystal's structure and ground state.", "r²SCAN puts Cu's and Ag's filled d levels too high, so such a compound's gap is typically 0.8 to 1.5 eV too narrow, and can close."], "caution": "Some of these results are doubtful; see the notes after them.", "structure": {"cell": {"a": 7.404, "b": 31.432, "c": 6.29}, "sites": [["Ag", "8d", 0.2204, 0, 0], ["Ag", "8e", 0.25, 0.2328, 0.25], ["Zr", "8e", 0.25, 0.1193, 0.25], ["Se", "8f", 0, 0.0756, 0.6623], ["Se", "8f", 0, 0.182, 0.8721], ["O", "8f", 0, 0.0243, 0.7364], ["O", "8f", 0, 0.2353, 0.9161], ["O", "16g", 0.183, 0.0741, 0.491], ["O", "16g", 0.1823, 0.1685, 0.0259], ["F", "8f", 0, 0.0933, 0.1215], ["F", "8f", 0, 0.1453, 0.3869]], "relaxed_in": "r²SCAN", "starting_structure": "a measured one from the Crystallography Open Database"}, "values": {"host_band_gap_eV": 5.54, "stable_charges": [3, 1, 0], "further_charges_may_be_stable": true, "transition_levels": [{"charges": "+3/+1", "above_valence_band_eV": 2.78, "below_conduction_band_eV": 2.76}, {"charges": "+1/0", "above_valence_band_eV": null, "below_conduction_band_eV": null}]}, "ground_state": {"method": "r²SCAN", "program": "our DFT code", "energy_above_hull_meV_per_atom": 0, "magnetic_order": "none"}, "notes_on_the_results": {"notes": ["Charges from +3 to +1 were calculated, in a supercell of 104 atoms whose images lie 9.7 Å apart. There, at one mean-value k-point, away from Γ, VASP relaxed 13 defect structures with PBEsol, and then, with r²SCAN, the best at each charge that the defect held. A relaxation stops, often at its first step in the second functional, once it is predicted to gain under 4 meV more in the first or 8 meV in the second, and that gain is counted. One that runs out of steps may have up to 50 meV left. The size correction (after Kumagai and Oba) uses a static permittivity of 8.8 to 10.7 by axis. Of two sites it is on the one that is lowest at a charge of +3, by 0.61 eV in PBEsol. Its other charges were started only there, and on another site its levels may differ.", "VASP then ran DD-RSH-CAM on three of the defect's structures and on the perfect cell, with the atoms held. Those are the states that were stable in r²SCAN or might become so, with any other spin that lay lowest in PBEsol but that neither of the two could hold, and the hybrid hasn't tested any other charge. The valence-band top is the perfect cell's highest level, moved by r²SCAN's step from its k-point to the true top, and the gap of 5.5 eV is DD-RSH-CAM's by our DFT code. DD-RSH-CAM's share of exact exchange falls from 100% at short range to 26% at long range, which is the inverse of the crystal's electronic permittivity, and is half way between at 0.4 Å. Where a band edge is made of d levels whose shell isn't full, DD-RSH-CAM's gap can be far too wide: by 1 to 3 eV in the monoxides from MnO to NiO (Liu et al., 2020, J. Phys.: Condens. Matter 32, 015502). In our tests it is 0.7 eV too wide in TiO₂, whose shell is empty, and in LiCoO₂, whose cobalt has no moment, it is 6.5 eV where HSE06 gives 4.2.", "As the Fermi level rises through the gap, the defect's charge goes from +3 to +1, then 0. (+3/+1) lies 2.78 eV above the valence-band top and 2.76 eV below the conduction-band bottom. It takes more than one electron at once, but there the charge +2 lies 0.06 eV higher, so near that a negative U isn't shown. (+1/0) isn't settled: at a charge of 0, its electron might trap itself in so polar a crystal, and no distortion that would trap it was calculated. It isn't known whether the defect can turn negative.", "Counting from the valence-band top, the study from r²SCAN's energies, in HSE06's gap of 3.8 eV, has (+3/+2) at 1.35 eV; (+2/+1) at 1.44 eV; (+1/0) not settled. That puts (+3/+2) 2.41 eV and (+2/+1) 2.32 eV below HSE06's conduction-band bottom.", "At a charge of +3, it has 6 O at 2.07 to 2.23 Å, where Ag had 6 O at 2.44 to 2.66 Å. At a charge of +1, it has 6 O at 1.86 to 2.42 Å, where Ag had 6 O at 2.44 to 2.66 Å, and lies 0.3 Å off the site, and one O atom has moved 1.1 Å off its site.", "At a charge of +1, DD-RSH-CAM leaves a force of 1.5 eV/Å, net of any in the perfect cell, on an atom, so that state might gain up to some tenths of an eV by relaxing."], "on_the_method": {"known_error": "This sort of defect wasn't checked systematically, but donors' levels deeper than 0.1 eV were 0.4 eV from measured ones on average, and anion vacancies' 0.2 eV."}}, "run_times": {"this_property": ["Our DFT code, r²SCAN DFPT permittivity and Born charges with their ground state (52 atoms, 32 k-points, further k-points of its own for the field's response): 82 s on 16 vCPUs (AMD EPYC).", "Our DFT code, RPA@r²SCAN dielectric matrix at one q-point with its ground state (52 atoms, 4 k-points, 3,053 empty bands, 100 eV screening cutoff): 4.6 min on 16 vCPUs (AMD EPYC).", "Our DFT code, DD-RSH-CAM single point (52 atoms, 12 k-points): 4.3 min on 32 vCPUs (AMD EPYC).", "Our DFT code, r²SCAN single point (52 atoms, 12 k-points): 22 s on 4 vCPUs (AMD EPYC).", "Our DFT code, HSE06 single point (52 atoms, 12 k-points): 2.9 min on 32 vCPUs (AMD EPYC).", "Our DFT code, r²SCAN single point with band energies (52 atoms, 32 k-points, bands at 4 k-points): 14 s on 16 vCPUs (AMD EPYC).", "Our DFT code, r²SCAN DFPT Γ-point phonons, permittivity and Born charges with their ground state (52 atoms, 32 k-points, further k-points of its own for the field's response): 7.3 min on 16 vCPUs (AMD EPYC).", "pydefect, finite-size charge corrections, 19 runs: 2 to 3 s each on 4 vCPUs (AMD EPYC), summing to 44 s.", "Its runs, timed or not, include those on the perfect crystal, and the semilocal search for the defect's structures."]}}